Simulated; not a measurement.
{"formula": "Ca3PI3", "space_group": "I4_132", "property": "lattice thermal conductivity", "of": {"temperature_K": 600}, "method": {"name": "the phonons' Boltzmann equation with three-phonon, four-phonon and isotope scattering, and wave-like tunnelling between branches, on forces from r²SCAN+rVV10", "program": "The DFT code, phono3py 4.13 and FourPhonon 1.3, with our own scripts for the force constants and the isotopes' scattering", "known_error": "In our test of r²SCAN near 300 K on 7 crystals with such strongly damped phonons, it was typically a factor of 1.4 from the measured value, and mostly too low. Our tests used an earlier version of our scripts."}, "notes": ["The conductivity is a mean over directions, for the perfect lattice as it is at 0 K, whether or not that survives to this temperature.", "The force constants were fitted to the forces in 46 randomly displaced supercells, with Born charges found by perturbation theory with r²SCAN.", "The strongest bonds set the cubic forces' share, which says little of a loosely held atom.", "The carriers' medians are weighted by the heat that each mode carries, and that of the free path needn't be the product of the other two. These medians follow whichever modes still carry the heat, so more scattering can raise them.", "Branches are counted from the lowest at each wavevector.", "The phonons' mesh has 125 wavevectors, and a listed mode's share of the heat is that of all its equivalent wavevectors together. The modes nearest Γ also stand for the longer waves that the mesh misses, so their shares, and those of the lowest frequencies, depend on the mesh.", "Tunnelling between branches is in the conductivity, and is left out of the shares of the heat and of the medians.", "Wavevectors q are in the reciprocal axes of the conventional cell.", "The values leave out spin–orbit coupling.", "The remaining notes are on the crystal's structure and ground state.", "The gap in r²SCAN+rVV10 is typically 20 to 30% too narrow, by our tests."], "caution": "Some of these results are doubtful; see the notes after them.", "values": {"conductivity_W_per_m_K": 0.78, "isotopically_pure_conductivity_W_per_m_K": 0.78, "conductivity_in_100_nm_grains_W_per_m_K": 0.62, "frequency_below_which_heat_is_carried_in_100_nm_grains_cm-1": {"50%": 28, "90%": 73}, "percent_of_heat_by_the_lowest_three_branches_in_100_nm_grains": 74, "lattice_thermal_diffusivity_mm2_per_s": 0.63, "isochoric_heat_capacity_MJ_per_m3_K": 1.24, "heat_carriers": {"median_free_path_nm": 21, "median_speed_km_per_s": 1.8, "median_lifetime_ps": 13, "percent_of_heat_capacity_that_carries_half_the_heat": 0.35}, "frequency_below_which_heat_is_carried_cm-1": {"50%": 26, "90%": 56}, "percent_of_heat_by_frequency_cm-1": {"0 to 20": 27, "20 to 40": 52, "40 to 60": 13, "60 to 80": 2, "80 to 100": 1, "100 to 120": 0, "120 to 140": 1, "140 to 160": 0, "over 160": 5}, "percent_of_heat_by_branch": {"1": 39, "2": 18, "3": 24, "4": 1, "5": 3, "6": 1, "7 to 84": 15}, "modes_that_carry_the_most_heat": [{"branch": 1, "at": "q = (1/5, 1/5, 0)", "equivalent_wavevectors": 12, "frequency_cm-1": 16, "speed_km_per_s": 2.0, "lifetime_ps": 41, "percent_of_heat": 21.7}, {"branch": 3, "at": "q = (1/5, 1/5, 0)", "equivalent_wavevectors": 12, "frequency_cm-1": 28, "speed_km_per_s": 3.3, "lifetime_ps": 14, "percent_of_heat": 20.3}, {"branch": 1, "at": "q = (2/5, 1/5, 1/5)", "equivalent_wavevectors": 24, "frequency_cm-1": 28, "speed_km_per_s": 1.8, "lifetime_ps": 9.9, "percent_of_heat": 6.0}, {"branch": 2, "at": "q = (1/5, 1/5, 0)", "equivalent_wavevectors": 12, "frequency_cm-1": 19, "speed_km_per_s": 2.2, "lifetime_ps": 8.1, "percent_of_heat": 5.2}, {"branch": 2, "at": "q = (2/5, 1/5, 1/5)", "equivalent_wavevectors": 24, "frequency_cm-1": 29, "speed_km_per_s": 1.7, "lifetime_ps": 7.4, "percent_of_heat": 4.4}, {"branch": 2, "at": "q = (2/5, 0, 0)", "equivalent_wavevectors": 6, "frequency_cm-1": 22, "speed_km_per_s": 1.8, "lifetime_ps": 23, "percent_of_heat": 4.2}, {"branch": 1, "at": "q = (2/5, 0, 0)", "equivalent_wavevectors": 6, "frequency_cm-1": 22, "speed_km_per_s": 1.8, "lifetime_ps": 23, "percent_of_heat": 4.2}, {"branch": 1, "at": "q = (3/5, 1/5, 0)", "equivalent_wavevectors": 24, "frequency_cm-1": 33, "speed_km_per_s": 1.4, "lifetime_ps": 12, "percent_of_heat": 3.9}], "heat_capacity_weighted_anharmonic_linewidth_percent_of_frequency": 4.6, "cubic_forces_at_classical_thermal_displacements_percent_of_harmonic": 29, "four_phonon_percent_of_heat_carrying_phonons_scattering": 12, "tunnelling_percent_of_conductivity": 25}, "structure": {"cell": {"a": 12.262}, "sites": [["Ca", "24g", 0.125, 0.1083, 0.3583], ["P", "8a", 0.125, 0.125, 0.125], ["I", "24h", 0.125, 0.3803, 0.8697]], "relaxed_in": "r²SCAN+rVV10", "starting_structure": "a measured one from the Crystallography Open Database"}, "ground_state": {"method": "r²SCAN+rVV10", "program": "dft", "energy_above_hull_meV_per_atom": 0, "magnetic_order": "none"}, "notes_on_the_results": {"notes": ["The isotopes' scattering is by Tamura's formula, with each atom's density of modes from our own sum over 11,904 wavevectors, in place of phono3py's widths. The Boltzmann equation's time includes two further solutions that were made as checks.", "The conductivity may not be converged, since the mesh of phonons has only 125 wavevectors.", "The conductivity would be 11% higher without four-phonon scattering, and unchanged in the relaxation-time approximation.", "Our own correction for the longest sound waves, which phono3py's mesh samples poorly, gives 18% of the conductivity.", "The grains' walls are taken to scatter every phonon. The conductivity in grains includes 0.20 W/(m K) of tunnelling, which was calculated again with the walls' scattering added to the modes' widths.", "Tunnelling isn't calculated again for the mean values without four-phonon scattering and with one isotope of each element, but is held at 0.20 W/(m K).", "By the fitted force constants, the lowest optical mode at Γ is 51 cm⁻¹, with 90% of its kinetic energy on I; and the lowest mode of the waves that double the cell, at N, is 34 cm⁻¹, moving the atoms mostly across the wavevector, with 73% of its kinetic energy on I and 21% on Ca. Under 40 cm⁻¹ the fit can be off by tens of cm⁻¹, and can hide a weak instability. A mode can be low because its atoms are heavy, so these shares needn't show which atom is held most loosely.", "At 600 K its phonons are strongly damped. Heat then also shifts their frequencies, which is left out, and can change the value by a third or more.", "A separate calculation of its harmonic spectrum, by frozen waves, found no imaginary mode at its own wavevectors."]}, "run_times": {"this_property": ["Drawing of randomly displaced supercells: 2 s on 4 vCPUs (AMD EPYC).", "r²SCAN+rVV10 single point, 50 runs: from 7 s (84 atoms, 1 k-point) to 2.7 min (140 atoms, 4 k-points) on 16 vCPUs, summing to 35 min.", "r²SCAN DFPT permittivity and Born charges with their ground state (28 atoms, 3×3×3 k-mesh, further k-points of its own for the field's response): 56 s on 16 vCPUs (Intel Xeon).", "phono3py and FourPhonon, phonon Boltzmann transport with three-phonon scattering and randomly sampled four-phonon processes, after a fit of force constants to given forces (28 atoms, 125 three-phonon q-points): 3.8 min on 16 vCPUs (Intel Xeon).", "Together these used 11 vCPU-hours."]}}